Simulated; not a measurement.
{"material": "Al on AlGaN₂(000-1)", "family": "contacts to nitride semiconductors", "design": {"semiconductor": "AlGaN2", "face": "(000-1)", "contact": "Al"}, "name": "Al on AlGaN₂(000-1)", "semiconductor": "AlGaN2", "semiconductor_face": "(000-1)", "contact": "Al", "contact_structure": "fcc", "contact_space_group": "Fm-3m", "spin": "none, so any magnetic order is left out", "terminating_element": null, "segregated_element": null, "method": "Periodic cells of alternating semiconductor and contact, each with two interfaces and its own orientation of the contact, which takes the strain. The learned potential PET-MAD chose each cell's endings and arrangement. Our DFT code then relaxed all but the semiconductor's middle in r²SCAN (PAW, 480 eV). A barrier joins r²SCAN's Fermi level to the bulk's HSE06 band edges through the electrostatic potential in that middle, with spin–orbit coupling in the valence edge. It is the named face's, and the interface energy is the mean of that face's and the opposite one's. The interface energy is against the bulk semiconductor and the strained contact, whose strain energy is the learned potential's, at the chemical potentials given, and against the pure element for any added atoms. A relaxation has settled once its forces are under 0.12 eV/Å and the next step promises under 0.03 eV, or once they are under 0.35 eV/Å and two steps have gained under 0.03 eV.", "check_against_measurements": {"summary": "This method failed its comparison with measurements on such contacts. Against published electron barriers of 13 contacts on GaN and AlN, it was 1.16 eV off (root mean square), though studies of n-type and p-type layers differ by more than that among themselves. Within one study, the difference between two contacts was 1.00 eV off, which is worse than the 0.42 eV of predicting none. AlGaN₂, BN, most compounds and interface energies are unchecked. That comparison came before the search was made to favour stoichiometric faces, and a rerun of most of its cases was still worse than predicting none. The calculated gaps of GaN and AlN are 3.15 and 5.61 eV, against a measured 3.43 (Liu et al., MRS Proceedings) and 6.02 (Physical Review B 82, 075208, 2010). So these values are this method's, and aren't known to be a real contact's.", "properties": {}}, "notes": ["a negative interface energy may mean that the two crystals gain by reacting, or may come from a free chemical potential's being put in the middle of its range. The barrier is that of the arrangements found, and another search could give a different one", "on this polar face the barrier is rough, as the potential's slope in the semiconductor's middle is followed in a straight line to the face", "every interface is clean and at 0 K; the search lets the outer 3 to 4 Å of each crystal mix, which for a reactive metal can take up most or all of the contact, as that may be only 11 Å thick", "the search is short and can miss the lowest arrangement, and the barriers have no image lowering or band bending", "the k-mesh is shifted to leave out the zone's centre, so states at a band's very edge aren't sampled; a negative barrier means that the Fermi level lies in the band, and its size is rough", "VASP supplied the band edges' small steps from the k-mesh to the true extrema, and the spin–orbit shift", "AlGaN₂ is an ordered crystal, which stands for the alloy with equal parts", "the search could add or remove outer atoms, so the element that meets the contact needn't be the one that usually ends this face"], "caution": "Some of these results are doubtful; see the notes after them.", "electron_barrier_eV": 1.24, "hole_barrier_eV": 2.94, "hse06_band_gap_eV": 4.18, "interface_energy_J_per_m2": -3.06, "values_are": "means over the cells", "cells_without_a_result": 0, "barrier_standard_error_eV": 0.19, "barrier_standard_error_is": "from the 0.27 eV by which such a contact's cells usually scatter", "chemical_potentials_against_the_elements_eV": {"Al": 0.0, "Ga": -2.27, "N": -1.13}, "cells": [{"contact_face": "(111)", "contact_strains_percent": [-3.5, -3.5], "area_angstrom2": 25.7, "formula": "Al37Ga12N32", "electron_barrier_eV": 1.12, "hole_barrier_eV": 3.06, "interface_energy_J_per_m2": -3.31, "rough_electron_barrier_at_the_opposite_face_eV": 1.2, "k_mesh": [6, 6, 1], "largest_force_eV_per_angstrom": 0.017, "relaxation_settled": true, "thickest_mixed_layer_angstrom": 0.0, "contact_atoms": 22, "contact_atoms_over_3.6_angstrom_from_the_semiconductors": 8, "structure_from_the_learned_potential": {"lattice_angstrom": [[4.718, 2.724, 0.0], [-4.718, 2.724, 0.0], [1.149, 1.178, 38.361]], "species": ["Al", "Al", "Al", "Al", "Al", "Al", "Al", "N", "N", "N", "Al", "Al", "Al", "N", "N", "N", "Ga", "Ga", "Ga", "N", "N", "N", "Al", "Al", "Al", "N", "N", "N", "Ga", "Ga", "Ga", "N", "N", "N", "Al", "Al", "Al", "N", "N", "N", "Ga", "Ga", "Ga", "N", "N", "N", "Al", "Al", "Al", "N", "N", "N", "Ga", "Ga", "Ga", "N", "N", "N", "Al", "Al", "Al", "N", "N", "N", "Al", "Al", "Al", "N", "N", "Al", "Al", "Al", "Al", "Al", "Al", "Al", "Al", "Al", "Al", "Al", "Al"], "cartesian_positions_angstrom": [[0.981, 1.284, -15.624], [3.287, 2.695, -15.582], [0.919, 4.006, -15.57], [-1.398, 2.66, -15.506], [0.014, 3.64, -12.949], [1.566, 0.906, -12.948], [3.148, 3.616, -12.951], [-1.566, 2.72, -12.403], [1.575, 2.72, -12.359], [4.72, 2.722, -12.356], [-1.568, 2.721, -10.459], [1.577, 2.722, -10.444], [0.004, -0.003, -10.442], [-3.139, 3.627, -9.91], [-1.57, 0.909, -9.909], [-0.0, 3.627, -9.909], [1.576, 0.905, -7.92], [-1.571, 0.908, -7.919], [0.0, 3.629, -7.919], [0.002, -0.002, -7.284], [1.574, 2.722, -7.283], [-1.571, 2.722, -7.279], [-1.571, 2.723, -5.373], [0.002, -0.001, -5.375], [1.574, 2.723, -5.375], [-3.145, 3.63, -4.817], [-1.572, 0.906, -4.817], [0.001, 3.631, -4.817], [-3.145, 3.632, -2.846], [-1.573, 0.908, -2.846], [0.0, 3.632, -2.846], [-1.573, 2.724, -2.178], [0.0, 0.0, -2.178], [1.573, 2.724, -2.178], [-1.573, 2.724, -0.286], [0.0, 0.0, -0.286], [1.573, 2.724, -0.286], [-3.145, 3.632, 0.286], [-1.573, 0.908, 0.286], [0.0, 3.632, 0.286], [-3.145, 3.632, 2.252], [-1.573, 0.908, 2.252], [0.0, 3.632, 2.252], [-1.573, 2.724, 2.919], [0.0, 0.0, 2.919], [1.573, 2.724, 2.919], [-1.573, 2.723, 4.806], [0.002, 0.002, 4.806], [1.574, 2.724, 4.807], [-3.144, 3.632, 5.394], [-1.572, 0.907, 5.393], [-0.001, 3.632, 5.386], [-0.002, 3.634, 7.335], [-1.572, 0.91, 7.348], [-3.146, 3.631, 7.348], [1.567, 2.728, 8.018], [-1.568, 2.728, 8.027], [-0.001, 5.443, 8.027], [1.568, 2.729, 9.89], [-1.566, 2.732, 9.903], [-0.002, 5.44, 9.903], [3.14, 3.628, 10.484], [1.574, 0.916, 10.484], [0.002, 3.631, 10.556], [3.122, 3.628, 12.362], [1.562, 0.93, 12.363], [0.026, 3.618, 12.476], [-0.024, 1.759, 13.012], [-3.104, 1.867, 13.02], [-0.191, 1.273, 14.883], [-2.765, 2.268, 14.889], [2.105, 2.408, 15.745], [-0.332, 3.817, 15.813], [0.499, 2.456, 18.066], [-1.853, 3.854, 18.066], [-1.84, 1.139, 18.053], [-4.179, 2.496, 18.027], [-1.053, 2.484, 20.453], [1.299, 1.111, 20.469], [1.291, 3.845, 20.401], [3.66, 2.473, 20.394]]}, "structure_relaxed_in_r2scan": {"lattice_angstrom": [[4.718, 2.724, 0.0], [-4.718, 2.724, 0.0], [1.13, 1.084, 38.436]], "species": ["Al", "Al", "Al", "Al", "Al", "Al", "Al", "N", "N", "N", "Al", "Al", "Al", "N", "N", "N", "Ga", "Ga", "Ga", "N", "N", "N", "Al", "Al", "Al", "N", "N", "N", "Ga", "Ga", "Ga", "N", "N", "N", "Al", "Al", "Al", "N", "N", "N", "Ga", "Ga", "Ga", "N", "N", "N", "Al", "Al", "Al", "N", "N", "N", "Ga", "Ga", "Ga", "N", "N", "N", "Al", "Al", "Al", "N", "N", "N", "Al", "Al", "Al", "N", "N", "Al", "Al", "Al", "Al", "Al", "Al", "Al", "Al", "Al", "Al", "Al", "Al"], "cartesian_positions_angstrom": [[0.99, 1.366, -15.623], [3.301, 2.76, -15.646], [0.951, 4.084, -15.604], [-1.385, 2.746, -15.567], [0.011, 3.627, -12.989], [1.562, 0.895, -12.996], [3.141, 3.614, -12.989], [-1.572, 2.714, -12.394], [1.573, 2.711, -12.363], [4.712, 2.712, -12.364], [-1.574, 2.715, -10.482], [1.572, 2.714, -10.472], [-0.002, -0.009, -10.472], [-3.145, 3.621, -9.899], [-1.574, 0.902, -9.898], [-0.003, 3.622, -9.899], [1.573, 0.901, -7.937], [-1.574, 0.903, -7.936], [-0.002, 3.625, -7.936], [-0.001, -0.006, -7.275], [1.572, 2.718, -7.275], [-1.573, 2.718, -7.272], [-1.573, 2.72, -5.38], [-0.0, -0.004, -5.381], [1.572, 2.72, -5.381], [-3.146, 3.629, -4.806], [-1.573, 0.905, -4.806], [-0.0, 3.629, -4.806], [-3.145, 3.632, -2.846], [-1.573, 0.908, -2.846], [0.0, 3.632, -2.846], [-1.573, 2.724, -2.178], [0.0, 0.0, -2.178], [1.573, 2.724, -2.178], [-1.573, 2.724, -0.286], [0.0, 0.0, -0.286], [1.573, 2.724, -0.286], [-3.145, 3.632, 0.286], [-1.573, 0.908, 0.286], [0.0, 3.632, 0.286], [-3.145, 3.632, 2.252], [-1.573, 0.908, 2.252], [0.0, 3.632, 2.252], [-1.573, 2.724, 2.919], [0.0, 0.0, 2.919], [1.573, 2.724, 2.919], [-1.574, 2.723, 4.812], [-0.001, 0.0, 4.811], [1.573, 2.723, 4.812], [-3.146, 3.631, 5.388], [-1.573, 0.908, 5.389], [-0.001, 3.632, 5.382], [-0.002, 3.632, 7.339], [-1.573, 0.908, 7.352], [-3.147, 3.629, 7.352], [1.566, 2.725, 8.004], [-1.569, 2.726, 8.012], [-0.001, 5.441, 8.013], [1.565, 2.725, 9.893], [-1.567, 2.728, 9.906], [-0.003, 5.437, 9.906], [3.139, 3.628, 10.471], [1.571, 0.911, 10.473], [0.003, 3.628, 10.538], [3.112, 3.601, 12.368], [1.584, 0.945, 12.372], [0.01, 3.622, 12.481], [-0.033, 1.749, 12.979], [-3.109, 1.87, 12.995], [-0.203, 1.312, 14.899], [-2.799, 2.251, 14.92], [2.106, 2.4, 15.751], [-0.357, 3.826, 15.806], [0.528, 2.486, 18.083], [-1.83, 3.88, 18.08], [-1.82, 1.169, 18.006], [-4.158, 2.521, 18.019], [-1.042, 2.485, 20.461], [1.312, 1.124, 20.494], [1.308, 3.862, 20.412], [3.662, 2.479, 20.409]]}}, {"contact_face": "(111)", "contact_strains_percent": [-1.7, -1.7], "area_angstrom2": 60.0, "formula": "Al85Ga28N72", "electron_barrier_eV": 1.36, "hole_barrier_eV": 2.82, "interface_energy_J_per_m2": -2.81, "rough_electron_barrier_at_the_opposite_face_eV": 1.14, "k_mesh": [4, 4, 1], "largest_force_eV_per_angstrom": 0.028, "relaxation_settled": true, "thickest_mixed_layer_angstrom": 0.0, "contact_atoms": 50, "contact_atoms_over_3.6_angstrom_from_the_semiconductors": 19, "structure_from_the_learned_potential": {"lattice_angstrom": [[6.291, 5.448, 0.0], [-7.864, 2.724, 0.0], [-1.256, 2.413, 37.505]], "species": ["Al", "Al", "Al", "Al", "Al", "Al", "Al", "Al", "Al", "Al", "Al", "Al", "Al", "Al", "Al", "Al", "N", "N", "N", "N", "N", "N", "N", "Al", "Al", "Al", "Al", "Al", "Al", "Al", "N", "N", "N", "N", "N", "N", "N", "Ga", "Ga", "Ga", "Ga", "Ga", "Ga", "Ga", "N", "N", "N", "N", "N", "N", "N", "Al", "Al", "Al", "Al", "Al", "Al", "Al", "N", "N", "N", "N", "N", "N", "N", "Ga", "Ga", "Ga", "Ga", "Ga", "Ga", "Ga", "N", "N", "N", "N", "N", "N", "N", "Al", "Al", "Al", "Al", "Al", "Al", "Al", "N", "N", "N", "N", "N", "N", "N", "Ga", "Ga", "Ga", "Ga", "Ga", "Ga", "Ga", "N", "N", "N", "N", "N", "N", "N", "Al", "Al", "Al", "Al", "Al", "Al", "Al", "N", "N", "N", "N", "N", "N", "N", "Ga", "Ga", "Ga", "Ga", "Ga", "Ga", "Ga", "N", "N", "N", "N", "N", "N", "N", "Al", "Al", "Al", "Al", "Al", "Al", "Al", "N", "N", "N", "N", "N", "N", "N", "Al", "Al", "Al", "Al", "Al", "Al", "Al", "N", "N", "Al", "Al", "Al", "Al", "Al", "Al", "Al", "Al", "Al", "Al", "Al", "Al", "Al", "Al", "Al", "Al", "Al", "Al", "Al", "Al", "Al", "Al", "Al", "Al", "Al", "Al", "Al"], "cartesian_positions_angstrom": [[-1.152, 6.248, -15.629], [-3.194, 4.356, -15.619], [-0.528, 3.536, -15.632], [1.507, 5.365, -15.566], [4.127, 4.387, -15.521], [-5.339, 2.607, -15.536], [-0.047, 0.825, -15.531], [-2.656, 1.691, -15.524], [2.079, 2.606, -15.52], [1.573, 6.347, -12.956], [-1.583, 0.907, -12.961], [-3.136, 3.62, -12.951], [3.163, 3.64, -12.95], [-0.002, 3.638, -12.95], [-1.579, 6.349, -12.937], [-6.3, 3.63, -12.942], [1.581, 2.726, -12.396], [-4.72, 2.72, -12.39], [-0.006, -0.0, -12.377], [-1.566, 2.718, -12.364], [-3.145, 5.438, -12.363], [3.145, 5.447, -12.362], [0.0, 5.45, -12.362], [1.577, 2.725, -10.456], [-4.716, 2.72, -10.454], [-3.144, 5.443, -10.445], [-1.569, 2.72, -10.446], [0.003, 5.448, -10.446], [3.148, 5.448, -10.445], [6.288, 5.447, -10.448], [-6.29, 3.631, -9.918], [0.004, 3.629, -9.911], [-1.573, 6.355, -9.908], [-3.146, 3.626, -9.909], [3.145, 3.629, -9.908], [1.574, 6.356, -9.906], [-1.572, 0.905, -9.902], [-6.29, 3.631, -7.924], [0.002, 3.63, -7.92], [3.145, 3.631, -7.919], [-3.145, 3.63, -7.92], [1.573, 6.356, -7.918], [-1.572, 6.355, -7.919], [-1.572, 0.907, -7.916], [0.0, 5.446, -7.282], [0.002, -0.001, -7.282], [1.573, 2.722, -7.282], [-3.146, 5.446, -7.282], [-4.719, 2.724, -7.282], [-1.572, 2.724, -7.282], [3.145, 5.446, -7.281], [-4.717, 2.724, -5.374], [-3.144, 5.447, -5.375], [-1.571, 2.724, -5.374], [0.001, 5.447, -5.375], [0.002, -0.001, -5.374], [1.574, 2.723, -5.374], [3.146, 5.447, -5.374], [-6.291, 3.631, -4.816], [3.146, 3.63, -4.817], [-3.145, 3.631, -4.817], [-1.572, 6.355, -4.817], [-1.572, 0.907, -4.817], [0.0, 3.631, -4.817], [1.573, 6.355, -4.817], [-6.291, 3.632, -2.846], [3.145, 3.632, -2.846], [-3.145, 3.632, -2.846], [-1.573, 6.356, -2.846], [-1.573, 0.908, -2.846], [0.0, 3.632, -2.846], [1.573, 6.356, -2.846], [-4.718, 2.724, -2.178], [-3.145, 5.448, -2.178], [-1.573, 2.724, -2.178], [0.0, 5.448, -2.178], [0.0, 0.0, -2.178], [1.573, 2.724, -2.178], [3.145, 5.448, -2.178], [-4.718, 2.724, -0.286], [-3.145, 5.448, -0.286], [-1.573, 2.724, -0.286], [0.0, 5.448, -0.286], [0.0, 0.0, -0.286], [1.573, 2.724, -0.286], [3.145, 5.448, -0.286], [-6.291, 3.632, 0.286], [3.145, 3.632, 0.286], [-3.145, 3.632, 0.286], [-1.573, 6.356, 0.286], [-1.573, 0.908, 0.286], [0.0, 3.632, 0.286], [1.573, 6.356, 0.286], [-6.291, 3.632, 2.252], [3.145, 3.632, 2.252], [-3.145, 3.632, 2.252], [-1.573, 6.356, 2.252], [-1.573, 0.908, 2.252], [0.0, 3.632, 2.252], [1.573, 6.356, 2.252], [-4.718, 2.724, 2.919], [-3.145, 5.448, 2.919], [-1.573, 2.724, 2.919], [0.0, 5.448, 2.919], [0.0, 0.0, 2.919], [1.573, 2.724, 2.919], [3.145, 5.448, 2.919], [-4.717, 2.723, 4.807], [-3.144, 5.448, 4.801], [-1.573, 2.724, 4.804], [0.002, 5.449, 4.803], [0.0, 0.001, 4.806], [1.575, 2.724, 4.805], [3.146, 5.449, 4.805], [-6.29, 3.632, 5.392], [3.15, 3.632, 5.392], [-3.145, 3.634, 5.396], [-1.574, 6.354, 5.391], [-1.575, 0.909, 5.394], [-0.001, 3.632, 5.388], [1.572, 6.354, 5.399], [-1.578, 6.353, 7.336], [-0.003, 3.638, 7.333], [3.155, 3.634, 7.339], [-3.143, 3.636, 7.345], [-1.579, 0.909, 7.343], [-6.287, 3.635, 7.342], [1.57, 6.352, 7.351], [-1.575, 8.169, 8.009], [1.575, 2.738, 8.008], [-1.57, 2.727, 8.029], [-0.013, 5.448, 8.032], [-4.712, 2.725, 8.026], [3.144, 5.441, 8.038], [-3.144, 5.448, 8.052], [-0.002, 0.008, 9.871], [1.578, 2.746, 9.874], [-1.562, 2.727, 9.901], [-4.713, 2.721, 9.896], [-0.02, 5.447, 9.909], [3.137, 5.435, 9.917], [-3.129, 5.448, 9.935], [-6.295, 3.658, 10.437], [-1.573, 0.905, 10.483], [1.551, 6.336, 10.481], [0.006, 3.635, 10.525], [-3.131, 3.622, 10.544], [-1.573, 6.38, 10.558], [3.155, 3.62, 10.555], [-6.364, 3.805, 12.316], [1.453, 6.387, 12.351], [-1.58, 0.938, 12.388], [0.124, 3.538, 12.457], [3.146, 3.28, 12.464], [-1.613, 6.652, 12.471], [-3.049, 3.535, 12.463], [0.056, 7.498, 12.913], [-3.23, 1.67, 12.924], [-6.064, 2.266, 14.811], [-3.363, 1.428, 14.818], [0.811, 4.974, 14.786], [-1.284, 3.231, 14.798], [3.419, 4.156, 14.951], [1.302, 2.303, 14.954], [-3.995, 4.167, 14.942], [-0.754, 0.478, 14.99], [-1.87, 5.875, 15.033], [-0.255, 2.01, 17.278], [-2.885, 2.904, 17.208], [3.944, 5.652, 17.293], [-5.504, 3.802, 17.284], [1.318, 6.539, 17.215], [1.849, 3.834, 17.252], [-1.29, 7.431, 17.293], [-0.767, 4.7, 17.256], [-3.414, 5.625, 17.3], [-1.842, 1.699, 19.618], [-4.444, 2.6, 19.641], [2.348, 5.325, 19.612], [0.792, 0.806, 19.615], [-0.247, 6.237, 19.593], [0.265, 3.514, 19.612], [4.986, 4.42, 19.582], [-2.347, 4.404, 19.61], [2.886, 2.596, 19.601]]}, "structure_relaxed_in_r2scan": {"lattice_angstrom": [[6.291, 5.448, 0.0], [-7.864, 2.724, 0.0], [-1.195, 2.371, 37.478]], "species": ["Al", "Al", "Al", "Al", "Al", "Al", "Al", "Al", "Al", "Al", "Al", "Al", "Al", "Al", "Al", "Al", "N", "N", "N", "N", "N", "N", "N", "Al", "Al", "Al", "Al", "Al", "Al", "Al", "N", "N", "N", "N", "N", "N", "N", "Ga", "Ga", "Ga", "Ga", "Ga", "Ga", "Ga", "N", "N", "N", "N", "N", "N", "N", "Al", "Al", "Al", "Al", "Al", "Al", "Al", "N", "N", "N", "N", "N", "N", "N", "Ga", "Ga", "Ga", "Ga", "Ga", "Ga", "Ga", "N", "N", "N", "N", "N", "N", "N", "Al", "Al", "Al", "Al", "Al", "Al", "Al", "N", "N", "N", "N", "N", "N", "N", "Ga", "Ga", "Ga", "Ga", "Ga", "Ga", "Ga", "N", "N", "N", "N", "N", "N", "N", "Al", "Al", "Al", "Al", "Al", "Al", "Al", "N", "N", "N", "N", "N", "N", "N", "Ga", "Ga", "Ga", "Ga", "Ga", "Ga", "Ga", "N", "N", "N", "N", "N", "N", "N", "Al", "Al", "Al", "Al", "Al", "Al", "Al", "N", "N", "N", "N", "N", "N", "N", "Al", "Al", "Al", "Al", "Al", "Al", "Al", "N", "N", "Al", "Al", "Al", "Al", "Al", "Al", "Al", "Al", "Al", "Al", "Al", "Al", "Al", "Al", "Al", "Al", "Al", "Al", "Al", "Al", "Al", "Al", "Al", "Al", "Al", "Al", "Al"], "cartesian_positions_angstrom": [[-1.161, 6.282, -15.641], [-3.246, 4.396, -15.621], [-0.595, 3.575, -15.63], [1.477, 5.392, -15.614], [4.102, 4.43, -15.579], [-5.377, 2.667, -15.602], [-0.09, 0.876, -15.543], [-2.721, 1.751, -15.534], [2.026, 2.623, -15.563], [1.588, 6.343, -12.987], [-1.574, 0.911, -12.992], [-3.134, 3.611, -12.988], [3.167, 3.631, -12.997], [0.002, 3.64, -12.978], [-1.578, 6.35, -12.969], [-6.303, 3.63, -13.015], [1.582, 2.727, -12.393], [-4.721, 2.715, -12.393], [-0.004, -0.004, -12.374], [-1.564, 2.719, -12.36], [-3.141, 5.433, -12.369], [3.156, 5.442, -12.367], [0.006, 5.452, -12.367], [1.58, 2.721, -10.483], [-4.717, 2.718, -10.484], [-3.142, 5.441, -10.472], [-1.568, 2.719, -10.467], [0.005, 5.447, -10.471], [3.152, 5.444, -10.47], [6.292, 5.446, -10.474], [-6.287, 3.63, -9.907], [0.007, 3.628, -9.902], [-1.57, 6.353, -9.899], [-3.145, 3.625, -9.901], [3.149, 3.627, -9.9], [1.578, 6.354, -9.9], [-1.568, 0.904, -9.894], [-6.288, 3.63, -7.94], [0.004, 3.629, -7.937], [3.147, 3.629, -7.936], [-3.144, 3.628, -7.936], [1.576, 6.354, -7.936], [-1.57, 6.354, -7.935], [-1.57, 0.905, -7.933], [0.003, 5.445, -7.276], [0.004, -0.002, -7.275], [1.575, 2.72, -7.275], [-3.143, 5.445, -7.276], [-4.717, 2.722, -7.275], [-1.57, 2.722, -7.276], [3.148, 5.445, -7.275], [-4.717, 2.723, -5.38], [-3.144, 5.446, -5.381], [-1.571, 2.723, -5.381], [0.002, 5.446, -5.381], [0.002, -0.002, -5.38], [1.574, 2.722, -5.38], [3.147, 5.446, -5.38], [-6.289, 3.631, -4.807], [3.147, 3.63, -4.808], [-3.144, 3.63, -4.808], [-1.571, 6.354, -4.808], [-1.571, 0.907, -4.808], [0.002, 3.631, -4.808], [1.574, 6.355, -4.808], [-6.291, 3.632, -2.846], [3.145, 3.632, -2.846], [-3.145, 3.632, -2.846], [-1.573, 6.356, -2.846], [-1.573, 0.908, -2.846], [0.0, 3.632, -2.846], [1.573, 6.356, -2.846], [-4.718, 2.724, -2.178], [-3.145, 5.448, -2.178], [-1.573, 2.724, -2.178], [0.0, 5.448, -2.178], [0.0, 0.0, -2.178], [1.573, 2.724, -2.178], [3.145, 5.448, -2.178], [-4.718, 2.724, -0.286], [-3.145, 5.448, -0.286], [-1.573, 2.724, -0.286], [0.0, 5.448, -0.286], [0.0, 0.0, -0.286], [1.573, 2.724, -0.286], [3.145, 5.448, -0.286], [-6.291, 3.632, 0.286], [3.145, 3.632, 0.286], [-3.145, 3.632, 0.286], [-1.573, 6.356, 0.286], [-1.573, 0.908, 0.286], [0.0, 3.632, 0.286], [1.573, 6.356, 0.286], [-6.291, 3.632, 2.252], [3.145, 3.632, 2.252], [-3.145, 3.632, 2.252], [-1.573, 6.356, 2.252], [-1.573, 0.908, 2.252], [0.0, 3.632, 2.252], [1.573, 6.356, 2.252], [-4.718, 2.724, 2.919], [-3.145, 5.448, 2.919], [-1.573, 2.724, 2.919], [0.0, 5.448, 2.919], [0.0, 0.0, 2.919], [1.573, 2.724, 2.919], [3.145, 5.448, 2.919], [-4.72, 2.725, 4.816], [-3.148, 5.448, 4.81], [-1.576, 2.726, 4.814], [-0.002, 5.45, 4.813], [-0.003, 0.002, 4.816], [1.572, 2.725, 4.815], [3.142, 5.449, 4.814], [-6.292, 3.633, 5.388], [3.147, 3.632, 5.388], [-3.148, 3.636, 5.39], [-1.579, 6.356, 5.383], [-1.578, 0.91, 5.386], [-0.002, 3.634, 5.382], [1.57, 6.357, 5.391], [-1.587, 6.355, 7.343], [-0.005, 3.639, 7.343], [3.15, 3.632, 7.351], [-3.15, 3.64, 7.354], [-1.586, 0.91, 7.35], [-6.291, 3.636, 7.353], [1.566, 6.355, 7.359], [-1.58, 8.171, 7.99], [1.57, 2.736, 7.999], [-1.576, 2.73, 8.003], [-0.019, 5.454, 8.007], [-4.717, 2.726, 8.017], [3.138, 5.441, 8.02], [-3.148, 5.449, 8.045], [-0.011, 0.01, 9.874], [1.568, 2.746, 9.889], [-1.572, 2.729, 9.894], [-4.724, 2.725, 9.912], [-0.029, 5.454, 9.9], [3.135, 5.435, 9.92], [-3.138, 5.447, 9.956], [-6.307, 3.657, 10.426], [-1.583, 0.912, 10.445], [1.545, 6.332, 10.455], [-0.006, 3.649, 10.475], [-3.138, 3.621, 10.532], [-1.579, 6.385, 10.536], [3.146, 3.62, 10.546], [-6.426, 3.795, 12.322], [1.462, 6.355, 12.333], [-1.524, 0.992, 12.353], [0.036, 3.54, 12.416], [3.092, 3.252, 12.458], [-1.578, 6.67, 12.457], [-2.97, 3.485, 12.457], [0.098, 7.493, 12.864], [-3.213, 1.616, 12.857], [-6.032, 2.238, 14.757], [-3.341, 1.415, 14.754], [0.807, 4.959, 14.756], [-1.284, 3.197, 14.857], [3.415, 4.16, 14.921], [1.289, 2.293, 14.875], [-4.003, 4.148, 14.88], [-0.745, 0.465, 14.953], [-1.861, 5.842, 14.946], [-0.227, 2.003, 17.232], [-2.866, 2.889, 17.193], [3.955, 5.64, 17.242], [-5.501, 3.809, 17.208], [1.325, 6.543, 17.188], [1.849, 3.826, 17.2], [-1.275, 7.429, 17.215], [-0.75, 4.698, 17.212], [-3.399, 5.623, 17.226], [-1.79, 1.708, 19.547], [-4.41, 2.601, 19.55], [2.401, 5.332, 19.553], [0.837, 0.794, 19.522], [-0.215, 6.228, 19.546], [0.308, 3.511, 19.555], [5.032, 4.418, 19.521], [-2.322, 4.398, 19.532], [2.923, 2.601, 19.531]]}}], "notes_on_the_results": {"known_limit": "This design's search didn't favour stoichiometric faces. ", "notes": ["the chemical potentials given are in the middle of the range that the two crystals allow; the search could add or remove atoms at those, as if from a reservoir, and the interface energy includes what that gained; had the two crystals been their only source, with pure elements left over, the same cells would give about −0.4 J/m², or less if those elements reacted in turn"]}, "run_times": ["structure search with the learned potential PET-MAD, 8 runs (81 to 189 atoms): 308 to 953 s each on 16 vCPUs (AMD EPYC, Intel Xeon).", "r²SCAN relaxation in our DFT code, 2 runs (81 to 185 atoms): 122 to 152 s each on 16 vCPUs (AMD EPYC, Intel Xeon).", "r²SCAN single point in our DFT code (81 atoms): 98 s on 16 vCPUs (AMD EPYC).", "r²SCAN single point in our DFT code (185 atoms): 137 s on 16 vCPUs (AMD EPYC)."]}